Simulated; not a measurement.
{"formula": "TaVMn2Ir2Al2", "space_group": "P-4m2", "property": "plasma frequency and Fermi velocity", "method": {"name": "r²SCAN", "program": "The DFT code and BoltzTraP2 26.3.1", "known_error": "In our tests on 28 metals, its plasma frequencies missed the measured ones by 13% in the median and were mostly too high, most of all in the magnets Fe and FeSn, at 1.7 and 2.6 times the measured."}, "notes": ["BoltzTraP2 interpolated the bands from 1152 irreducible k-points. The sums over the Fermi surface are at 300 K, without spin–orbit coupling. The plasma frequency is Drude's, unscreened. All electrons are taken to have one mean free path λ, which isn't calculated. Correlations that make electrons heavier are left out."], "caution": "Some of these results are doubtful; see the notes after them.", "values": {"plasma_frequency_eV": 0.55, "rms_fermi_velocity_1e5_m_per_s": 1.95, "resistivity_times_mean_free_path_1e-16_ohm_m2": 342, "lowest_plasma_frequency_eV": 0.54, "highest_plasma_frequency_eV": 0.58, "resistivity_times_mean_free_path_along_best_axis_1e-16_ohm_m2": 321, "resistivity_times_mean_free_path_along_worst_axis_1e-16_ohm_m2": 354}, "structure": {"cell": {"a": 4.228, "c": 5.99}, "sites": [["Ta", "1a", 0, 0, 0], ["V", "1c", 0.5, 0.5, 0.5], ["Mn", "2g", 0, 0.5, 0.2603], ["Ir", "2g", 0, 0.5, 0.7443], ["Al", "1b", 0.5, 0.5, 0], ["Al", "1d", 0, 0, 0.5]], "relaxed_in": "r²SCAN", "starting_structure": "a calculated one from the Open Quantum Materials Database"}, "ground_state": {"method": "r²SCAN", "program": "dft", "energy_above_hull_meV_per_atom": 46, "magnetic_order": "none"}, "notes_on_the_results": {"notes": ["The plasma frequency is 0.54 eV in the ab plane and 0.58 along c, with a root mean square of 0.55. On their own k-mesh, these sums have 0.041 states per eV and atom at the Fermi level.", "The resistivity times λ is 354 × 10⁻¹⁶ Ω m² in the ab plane and 321 along c, with a harmonic mean of 342.", "In this method it has few carriers, whose number rests on a slight overlap of the bands, so these figures are only rough.", "The remaining notes are on the crystal's structure and ground state.", "The ground state's bands, in r²SCAN, touch or overlap only slightly, and that functional can close a real gap."]}, "run_times": {"this_property": ["r²SCAN single point with band energies, 2 runs (8 atoms, 392 k-points): 22 s (bands at 75 k-points) and 22 s (bands at 189 k-points) on 4 vCPUs.", "r²SCAN single point with band energies, 5 runs (8 atoms, 392 k-points): from 10 s (bands at 450 k-points) to 18 s (bands at 1,152 k-points) on 16 vCPUs (AMD EPYC), summing to 61 s.", "BoltzTraP2, band interpolation and Boltzmann transport, 4 runs (8 atoms, 6 bands): from 4 s (75 irreducible k-points) to 10 s (1,152 irreducible k-points) on 4 vCPUs (AMD EPYC), summing to 22 s.", "Together these used 21 vCPU-minutes."]}}